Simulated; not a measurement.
{"formula": "Ba2Ag2CoO2Se2", "space_group": "I4/mmm", "property": "phonon spectrum", "method": {"name": "harmonic phonons by finite displacements in r²SCAN", "program": "The DFT code for the forces and phonopy 4.13 for the interpolation, with our own scripts for the force constants and sums", "known_error": "Our tests against measurement had no spectrum whose electrons changed their state."}, "notes": ["Those differ slightly, which adds to the error of any difference between the runs, and can by itself fail a check.", "Wavevectors q are in the reciprocal axes of the conventional cell.", "The remaining notes are on the crystal's structure and ground state.", "r²SCAN can choose the wrong magnetic order, or give one to a crystal that really has none."], "caution": "Some of these results are doubtful; see the notes after them.", "structure": {"cell": {"a": 4.202, "c": 20.323}, "sites": [["Ag", "4d", 0, 0.5, 0.25], ["Ba", "4e", 0, 0, 0.4134], ["Co", "2a", 0, 0, 0], ["O", "4c", 0, 0.5, 0], ["Se", "4e", 0, 0, 0.1616]], "relaxed_in": "r²SCAN", "starting_structure": "a measured one from the Crystallography Open Database"}, "values": {"has_imaginary_modes": null, "highest_frequency_cm-1": null, "mean_frequency_cm-1": null, "zero_point_energy_meV_per_atom": null, "vibrational_entropy_J_per_K_mol_atoms": null, "isochoric_heat_capacity_J_per_K_mol_atoms": null}, "ground_state": {"method": "r²SCAN", "program": "dft", "energy_above_hull_meV_per_atom": 62, "magnetic_order": "antiferromagnetic"}, "notes_on_the_results": {"notes": ["The spectrum isn't settled, since shifts of the atoms by about 0.003 Å changed the energy or the moments by more than harmonic forces allow.", "So the following numbers, which the forces give all the same, don't count as values. They may be far off, and show neither that the crystal is stable nor that it would distort. They were found by frozen waves at 5 distinct wavevectors, interpolated by phonopy from a superlattice that is at least 8 Å across. Its magnetic state has less symmetry than its space group, as has any distortion that comes with it, which can split modes, and where it makes two kinds of one named point, the softer is listed. The lowest mode is 474i cm⁻¹ at q = (1/2, 1/2, 0).", "At Γ the optical modes are at 49, 49, 65, 66, 67, 70, 94, 95, 115, 117, 127, 127, 131, 143, 145, 145 (×2), 169, 219, 226, 238, 341, 376 and 378 cm⁻¹. That is without the field of a longitudinal wave, with which the highest is 395 cm⁻¹. The whole spectrum's top is 436 cm⁻¹.", "On the zone's boundary, where a wave doubles the cell, the lowest mode at each point is 474i cm⁻¹ at q = (1/2, 1/2, 0), 376i cm⁻¹ at q = (1/2, 0, 1/2) and 32 cm⁻¹ at q = (0, 0, 1).", "With every imaginary mode, which is 14.0% of all, taken as a real one of the same size, the sums over the zone give a mean frequency of 152 cm⁻¹, a zero-point energy of 28.3 meV per atom, and at 298 K an entropy of 38.5 and a heat capacity of 23.5 J/(K·mol of atoms).", "The remaining notes are on the crystal's structure and ground state.", "Without a U, the gap in r²SCAN of a compound with moments on an open d shell can be several times too narrow."]}, "run_times": {"this_property": ["r²SCAN single point, 37 runs (spin-polarised): from 30 s (18 atoms, 96 k-points) to 31 min (36 atoms, 48 k-points) on 16 vCPUs (AMD EPYC), summing to 7.9 h.", "r²SCAN single point, with its SCF unconverged, 5 runs (36 atoms, 48 k-points, spin-polarised): 16 to 64 min each on 16 vCPUs (AMD EPYC), summing to 2.8 h.", "r²SCAN single point, 4 runs (36 atoms, 48 k-points, spin-polarised): 63 min to 1.8 h each on 32 vCPUs (Intel Xeon), summing to 5.6 h.", "r²SCAN single point, 4 runs (36 atoms, 48 k-points, spin-polarised): 10 min to 1.9 h each on 16 vCPUs (AMD EPYC), summing to 4.8 h.", "PBEsol+U single point, 4 runs (18 atoms, spin-polarised): from 13 s (20 k-points, light settings) to 54 s (32 k-points) on 4 vCPUs, summing to 2.1 min.", "PBEsol+U single point, 2 runs (18 atoms, 160 k-points, spin-polarised): 21 to 26 s each on 16 vCPUs (AMD EPYC).", "PBEsol+U search for the lowest filling of the orbitals, 2 runs (18 atoms, 15 k-points, spin-polarised, light settings): 6 s to 5.3 min each on 4 vCPUs (AMD EPYC).", "PBEsol+U relaxation (18 atoms, 75 k-points, spin-polarised, 6 steps): 25 s on 16 vCPUs (AMD EPYC).", "PBEsol+U single point with band energies, 2 runs (18 atoms, 160 k-points, spin-polarised): 21 s (bands at 4 k-points) and 37 s (bands at 83 k-points) on 16 vCPUs (AMD EPYC).", "PBEsol+U DFPT permittivity and Born charges with their ground state (18 atoms, 72 k-points, 480-point k-mesh for the field's response in a reduced basis, spin-polarised): 23 min on 32 vCPUs (Intel Xeon).", "phonopy, phonon spectrum and thermal properties from given force constants (9 atoms): 2 s on 4 vCPUs (Intel Xeon).", "Together these used 439 vCPU-hours."]}}